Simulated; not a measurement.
{"formula": "Mg2ZnSe2S", "space_group": "Cmc2_1", "property": "spin–orbit splittings at the band edges", "method": {"name": "r²SCAN with spin–orbit coupling", "program": "dft", "known_error": "In our tests on 11 semiconductors with no atom heavier than tellurium, r²SCAN's split-off energies were typically 5% under the measured ones (in Carrier and Wei, arXiv:cond-mat/0403409), while its gaps are usually too narrow, and its spin splittings have had only one test against measurement (Sakano et al., arXiv:1205.3005)."}, "notes": ["The bands, and so the gap, were made self-consistent with spin–orbit coupling, with no atom moved.", "The remaining notes are on the crystal's structure and ground state.", "The gap in r²SCAN is typically 20 to 30% too narrow, by our tests."], "structure": {"cell": {"a": 12.333, "b": 7.062, "c": 6.575}, "sites": [["Mg", "8b", 0.1597, 0.1745, 0], ["Zn", "4a", 0, 0.3481, 0.4815], ["Se", "8b", 0.1596, 0.1751, 0.6086], ["S", "4a", 0, 0.3474, 0.1233]], "relaxed_in": "r²SCAN", "starting_structure": "a calculated one from the Alexandria database"}, "values": {"r²SCAN_gap_without_the_coupling_eV": 3.13, "r²SCAN_gap_with_the_coupling_eV": 3.06, "valence_top_at": "Γ", "conduction_bottom_at": "Γ", "valence_split_off_energy_eV": 0.28, "valence_spin_splitting_meV": 3, "valence_spin_splitting_coefficient_α_eV_Å": 0.13, "conduction_spin_splitting_meV": 0, "conduction_spin_splitting_coefficient_α_eV_Å": "under 0.05"}, "ground_state": {"method": "r²SCAN", "program": "dft", "energy_above_hull_meV_per_atom": 30, "magnetic_order": "none"}, "notes_on_the_results": {"notes": ["Without the coupling, the valence edge at Γ has three levels within 78 meV. With it, the second pair of levels there lies 52 meV lower than the first, and the third 312 meV lower. That fits one threefold level which the crystal field has split, with a split-off energy of 280 meV, though the levels' orbitals weren't examined.", "Without the coupling, the conduction edge isn't a threefold level that lies clear of the other bands, so it gets no split-off energy.", "Spins at the valence edge: the band's two branches lie 3.4 meV apart. The edge lies 0.014 Å⁻¹ from Γ, where time reversal makes them meet, and under 1 meV higher than the band there. Near Γ they part by 2αk, with a linear coefficient α of 0.13 eV Å along [0 1 0], 0.09 along [1 0 0], and next to nothing at right angles to both. The spins circle round the point at right angles to k, in Rashba's pattern. Their component along any one axis makes up at most 73% of their squared length, with each direction of k weighted by its splitting squared. But the spin–orbit field that splits the branches keeps less to one axis than the spins do, since they follow it more fully along some axes than along others. The field's share, which is the largest α² over the sum of α² along α's three principal axes, is 68%, and counts as the overall share.", "Spins at the conduction edge: the band's two branches lie within 1 meV of each other. Near Γ they have no splitting that is linear in k, or one with a coefficient under 0.05 eV Å."]}, "run_times": {"this_property": ["r²SCAN+SOC single point with band energies (12 atoms, 36 k-points, with a search for the band edges): 5.1 min on 16 vCPUs (Intel Xeon)."]}}